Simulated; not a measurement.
{"material": "amorphous Al₇₃Nb₂₇ oxide", "nominal_atomic_percent": {"Al": 26.35, "Nb": 9.75, "O": 63.9}, "how_its_cells_were_made": "The learned potential PET-MAD-S 1.6 cooled 6 melts of about 100 atoms (starting temperature 3200 to 3800 K) at 70 to 85 K/ps, with its pressure corrected to DFT's, to 45% of their starting temperature, and then to 300 K in a few ps. VASP, in r²SCAN+rVV10 without spin, then relaxed each glass's atoms and volume at 0 K. Springs kept the hot anions from pairing. So fast a quench leaves more disorder than a real glass has, and the composition may really crystallise or unmix.", "cell": "Number 6 of 6. One cell's values scatter about the glass's.", "atoms_in_the_cell": {"Al": 27, "Nb": 9, "O": 63}, "structure": {"method": "A learned potential's quench, last relaxed in r²SCAN+rVV10 by our DFT code.", "cubic_cell_side_angstrom": 10.347, "positions_angstrom": {"Al": [[8.72, 8.2, 1.34], [8.96, 3.71, 5.03], [9.9, 8.58, 5.78], [3.54, 3.22, 3.92], [2.42, 5.52, 5.31], [7.59, 3.53, 7.66], [9.67, 6.17, 6.97], [5.75, 4.64, 5.17], [8.61, 5.63, 2.4], [9.25, 8.24, 8.65], [1.43, 1.5, 8.9], [1.4, 10.3, 3.91], [1.27, 7.9, 0.08], [9.08, 1.13, 9.0], [0.63, 3.73, 7.08], [3.68, 9.76, 9.14], [3.53, 8.03, 4.4], [2.78, 9.47, 1.56], [6.66, 3.28, 2.97], [0.83, 7.48, 3.18], [4.78, 0.55, 5.28], [2.7, 1.28, 6.49], [0.68, 4.06, 2.99], [7.44, 3.17, 0.41], [7.3, 5.98, 9.57], [7.36, 7.29, 4.8], [10.1, 1.33, 5.84]], "Nb": [[8.11, 0.37, 4.12], [4.19, 6.34, 9.8], [10.09, 1.0, 1.52], [6.87, 10.34, 7.42], [5.94, 7.2, 1.88], [4.07, 2.31, 0.64], [5.03, 7.61, 6.96], [1.61, 4.6, 10.24], [4.25, 3.48, 7.53]], "O": [[4.74, 2.76, 9.14], [1.38, 0.51, 5.65], [8.55, 1.84, 0.21], [9.91, 8.24, 10.27], [6.9, 8.63, 1.3], [8.95, 7.05, 5.55], [0.54, 8.76, 4.35], [4.36, 9.2, 5.68], [2.01, 6.46, 9.74], [3.72, 5.14, 8.19], [6.06, 3.89, 6.86], [8.56, 6.62, 8.41], [8.08, 6.5, 0.76], [6.5, 0.52, 5.58], [2.27, 2.86, 7.29], [6.09, 6.35, 5.68], [0.97, 5.42, 6.45], [5.12, 3.92, 3.58], [5.85, 6.59, 8.57], [3.87, 8.03, 8.45], [7.53, 8.93, 4.15], [3.88, 4.33, 5.61], [3.29, 2.61, 2.23], [7.3, 4.06, 4.51], [2.16, 6.79, 4.08], [10.03, 0.8, 3.82], [4.89, 7.56, 3.36], [5.41, 10.12, 8.48], [7.19, 6.4, 3.22], [9.06, 10.1, 6.03], [3.51, 4.7, 0.38], [9.58, 7.17, 2.55], [7.48, 4.2, 9.31], [3.48, 1.55, 4.6], [0.06, 7.96, 7.36], [7.66, 1.78, 8.01], [2.61, 0.45, 8.12], [7.04, 1.52, 3.15], [6.77, 8.51, 6.79], [1.45, 0.31, 2.04], [8.4, 9.8, 8.64], [0.46, 4.27, 8.82], [9.63, 4.8, 3.72], [4.23, 7.73, 0.77], [7.85, 4.07, 1.86], [3.99, 0.4, 0.54], [5.87, 2.73, 1.16], [10.33, 1.78, 7.77], [0.72, 5.01, 1.44], [2.17, 2.63, 10.07], [1.65, 8.0, 1.76], [0.26, 0.68, 9.98], [2.1, 4.24, 3.96], [8.94, 9.92, 2.0], [0.09, 2.67, 2.14], [3.0, 9.45, 3.42], [5.77, 5.76, 0.49], [4.48, 1.58, 6.74], [0.29, 3.02, 5.48], [2.31, 9.24, 10.13], [3.61, 6.89, 5.93], [8.92, 4.4, 6.8], [8.48, 2.0, 5.34]]}}, "density": {"method": "The volume that VASP's r²SCAN+rVV10 gave after the learned potential's quench.", "known_error": "It was 4% from the measured density (root mean square) in 45 oxide glasses and dense films.", "g_per_cm3": 3.86}, "thermal_conductivity": {"method": "Calculated by the harmonic theory of Allen and Feldman, in r²SCAN+rVV10 without spin, by our plane-wave PAW DFT code. That relaxed the cell's atoms again at its volume, to 0.003 eV/Å, and found its force constants by perturbation theory, at 500 eV and Γ. They were interpolated to 4×4×4 wavevectors, with the long-ranged forces of the Born charges. A mode's diffusivity sums its couplings to the others by the heat flux, and we gave that sum's delta function a Gaussian's standard deviation of 1.5 meV, which is four spacings of the lower half of the modes. The modes have Bose–Einstein statistics, and the structure is frozen at every temperature. Anharmonicity, the long free paths of sound waves, any electrons' heat and a film's interfaces are left out.", "known_error": "It usually reads low, and it failed its check on films. For about 55 bulk oxide glasses at room temperature, it gave a median 0.8 of the measured value, and 0.65 to 1.1 for eight in ten. About a quarter of those were measured as diffusivities, which we multiplied by our own heat capacities. For 19 oxide and nitride films the median was 0.8 too, but that range was 0.5 to 1.6, and it predicted the changes between one laboratory's films no better than assuming none. In–Zn and In–Ga–Zn oxides read 0.45 to 0.75, and no oxide of Hf or Zr could be checked. Other temperatures are nearly unchecked, and the cold values can be much lower still, as Si₃N₄'s was at 100 K.", "cautions": ["Some of these results are doubtful; see the notes after them."], "at_300_k_w_per_m_k": 1.2, "along_x_y_and_z_at_300_k_w_per_m_k": [1.12, 1.21, 1.26], "by_temperature_w_per_m_k": {"100 K": 0.471, "150 K": 0.732, "200 K": 0.936, "250 K": 1.09, "300 K": 1.2, "400 K": 1.34, "500 K": 1.43, "600 K": 1.48}, "notes_on_the_results": {"cautions": ["In this cell, some interpolated modes away from Γ are imaginary, and are left out."]}}, "dielectric_response": {"method": "Perturbation theory in r²SCAN+rVV10 by our DFT code, on a shifted 2×2×2 mesh, with the ions' part from the harmonic modes at Γ. One soft mode can dominate that part in a cell.", "known_error": "These weren't themselves checked against measurements. In 356 oxide cells both constants were a median 2% above those of a method in VASP, whose static constant erred by about 25% against measured oxides. That one was 1.6 to 1.8 times too high for five of nine films with much La or Zr, and only 0.4 to 0.6 of the four highest measured constants, those of Nb₂O₅, SrTa₂O₆, LaLuO₃ and a bismuth borate.", "electronic_dielectric_constant": 3.52, "static_dielectric_constant": 12.8, "mean_born_charges_e": {"Al": 3.03, "Nb": 5.23, "O": -2.05}}, "run_times": ["r²SCAN+rVV10 relaxation, perturbation theory with a field and Allen–Feldman sums in our DFT code (99 atoms): 384 s on 16 vCPUs (AMD EPYC)."]}